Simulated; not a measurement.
{"what": "The passage of one W atom through monolayer 1H-MoSe₂ with two neighbouring empty Se columns.", "series": ["Metals through monolayer 1H-MoSe₂ with two neighbouring empty Se columns (the metal changes)", "W through openings in monolayer 1H-MoSe₂ (the opening changes)"], "method": "Plane-wave PAW DFT in our DFT code, with a smooth cutoff about 450 eV, Gaussian smearing of 0.01 eV, a dipole correction and a search for lower electronic states at each minimum and top. Structures, and every value that names no other method, are from r²SCAN+rVV10 on Γ alone, at its own lattice constant. The values of HSE06+rVV10, rev-vdW-DF2, RPBE are single points at those structures, and not their own minima or saddles. HSE06's rVV10 has our DFT code's own fitted damping. RPBE has no dispersion. Each value under energies includes the change that r²SCAN+rVV10 gave on a Γ-centred 3×3 k-mesh. The periodic cell is neutral, with one guest, and the sheet free-standing, with no substrate, metal film or field. Energies are static, with no zero-point or thermal terms, and with collinear spin and no spin–orbit coupling.", "search": "The learned potential PET-MAD-S 1.6 proposed the structures: it dropped the atom on up to ten spots of each face (or of one, where they're alike) and put it at 16 random places in the sheet, all within 3.1 Å of the defect's middle, and relaxed 14 ways through, of which 3 had their minima relaxed in DFT. The minima and tops given here were then relaxed in r²SCAN+rVV10, with every atom free and the cell fixed, the tops by a climbing elastic band. The atom was also dropped into the widest channel, and straight over the potential's best landing, in r²SCAN+rVV10 itself. The path is the lowest over all those hops, which may be joined through copies by symmetry. Hops that looked far lower than the highest weren't climbed. No path was tried on which the atom stays behind in place of one of the sheet's, so a lower route may exist.", "lab_check": "The barriers are unchecked, as we found no measured one for a metal's passage through a known opening. Against related measurements, mostly on supported sheets or bulk crystals, r²SCAN+rVV10 missed two of our marks. Taking a top under the free atom's energy plus 0.3 eV as passable, it gave 4 of 5 reported outcomes (3 of them inferred with DFT's help), but not the only one that was blocked, Au at bilayer silica. For K on graphene it gave a binding 46% (0.46 eV) stronger, and a height just over 7% lower, than those on graphite, against marks of 25% and 7%. It met our marks on 6 bond lengths in graphene's holes (1.2% off on average; 4 are EXAFS fits of N-doped carbon powders) and on adatoms' sites and magnetism (5 of 6 right, but not Co's site).", "known_errors": "The search can miss a lower path or minimum. A second one, with other random starts and twice the effort, moved 5 of 58 random cases' barriers by over 0.1 eV: one down by 0.4 eV (53%), and four up by 8 to 14%. Another learned potential led DFT to a barrier over 0.1 eV lower in 2 of 27 (by 4 to 5%), and to such a deeper minimum in 1 of 28 (by 7% of its binding). Cells about twice as large moved 10 barriers by 0.05 eV on average (1.5% of their mean, but 45% of the smallest), and their binding energies by up to 7%, though the cases that depend most on the k-mesh weren't among them. In 4 cases VASP, on the same structures, differed by up to 0.02 eV in the barrier (at most 8%) and up to 0.13 eV in the binding energy (29% of that one).", "definitions": "A minimum counts if the guest has pulled none of the sheet's atoms from its place and lies within 3.9 Å of the defect's axis, or else only where no other was found. A landing is the lowest such one that an atom dropped from that side relaxed into, which can lie within the sheet, or at which the proposed paths stopped at over 2.2 Å from the middle on that side, if the way from there has the same top. A barrier is the path's top over that landing, so it leaves out the energy to get away again afterwards. The binding energy is the free atom's and the empty sheet's, less that of the deepest minimum that counts, which needn't lie on the path. A height is over the sheet's middle plane, as that lies about the atom. The solid metal is bcc W.", "empty_sheet": {"cell": "Mo27Se50", "unstrained_lattice_constant_A": 3.304, "faces_are_alike": true, "widest_straight_channel_radius_to_the_nuclei_A": 2.0, "cell_moment_muB": {"r²SCAN+rVV10": 0.0, "HSE06+rVV10": 0.0, "rev-vdW-DF2": 0.0, "RPBE": 0.0}, "highest_filled_and_lowest_empty_level_from_the_upper_vacuum_eV": {"r²SCAN+rVV10": [-5.41, -4.77], "HSE06+rVV10": [-5.7, -4.52]}, "about": "This is the lowest form that was found from starts near the plain cut. One whose atoms have hopped to other sites could be lower.", "largest_move_as_the_opening_relaxed_A": 1.86}, "free_atom_moment_muB": {"r²SCAN+rVV10": 6.0, "HSE06+rVV10": 6.0, "rev-vdW-DF2": 6.0, "RPBE": 6.0}, "outcome": "A trap lies on the path, out of which the atom has to climb about 1.2 eV in r²SCAN+rVV10, more than the barrier from above. In r²SCAN+rVV10 the opening holds the atom 5.0 eV more tightly than the perfect sheet does, so getting away costs more than passing. In its deepest minimum the guest has opened a bond of the sheet, and pushed one Mo 1.8 Å from its site. That minimum still counts, as each atom keeps at least half of its bonds.", "energies": {"barrier_from_above_eV": {"r²SCAN+rVV10": 0.79, "HSE06+rVV10": 0.83, "rev-vdW-DF2": 0.84, "RPBE": 0.77}, "binding_energy_eV": {"r²SCAN+rVV10": 6.58, "HSE06+rVV10": 6.64, "rev-vdW-DF2": 7.13, "RPBE": 5.87}, "top_over_the_free_atom_eV": {"r²SCAN+rVV10": -5.6, "HSE06+rVV10": -5.61, "rev-vdW-DF2": -6.12, "RPBE": -4.98}, "top_over_the_deepest_minimum_eV": {"r²SCAN+rVV10": 0.97, "HSE06+rVV10": 1.03, "rev-vdW-DF2": 1.01, "RPBE": 0.89}, "deepest_minimum_over_the_solid_metal_eV": {"r²SCAN+rVV10": 1.78}, "top_over_the_solid_metal_eV": {"r²SCAN+rVV10": 2.75}, "deepest_minimum_over_an_adatom_on_the_perfect_sheet_eV": {"r²SCAN+rVV10": -4.99, "HSE06+rVV10": -5.08, "rev-vdW-DF2": -5.39, "RPBE": -4.89}, "top_over_an_adatom_on_the_perfect_sheet_eV": {"r²SCAN+rVV10": -4.02, "HSE06+rVV10": -4.05, "rev-vdW-DF2": -4.38, "RPBE": -4.0}}, "agreement": {"barrier_from_above": "The 4 functionals span 0.07 eV (9% of r²SCAN+rVV10's value), and agree on the sign.", "binding_energy": "The 4 functionals span 1.26 eV (19% of r²SCAN+rVV10's value), and agree on the sign.", "top_over_the_free_atom": "The 4 functionals span 1.14 eV (20% of r²SCAN+rVV10's value), and agree on the sign."}, "landing_from_above": {"height_A": 1.53, "nearest_neighbours_A": {"Mo": [2.43, 2.49, 3.28], "Se": [2.49, 2.53, 2.7]}, "guest_hirshfeld_moment_muB": 0.13, "guest_bader_charge_e": 0.58, "sheet_bonds_opened": ["Mo–Mo from 2.52 to 3.27 Å", "Mo–Mo from 2.70 to 3.99 Å", "Mo–Mo from 2.35 to 3.74 Å"], "sheet_bonds_made": ["Mo–Mo from 3.77 to 2.60 Å", "Mo–Mo from 3.89 to 2.55 Å"], "largest_move_of_a_sheet_atom_A": 1.18, "cell_moment_muB": {"r²SCAN+rVV10": 0.0, "HSE06+rVV10": 0.0, "rev-vdW-DF2": 0.0, "RPBE": 0.0}, "highest_filled_and_lowest_empty_level_from_the_upper_vacuum_eV": {"r²SCAN+rVV10": [-5.05, -4.65], "HSE06+rVV10": [-5.33, -4.52]}}, "deepest_minimum": {"height_A": -0.12, "nearest_neighbours_A": {"Mo": [2.45, 2.74, 3.14, 3.23, 3.3], "Se": [2.52, 2.55, 2.61, 2.64]}, "guest_hirshfeld_moment_muB": 0.0, "guest_bader_charge_e": 0.82, "sheet_bonds_opened": ["Mo–Se from 2.53 to 3.98 Å", "Mo–Se from 2.53 to 3.86 Å", "Mo–Mo from 2.35 to 4.09 Å"], "sheet_bonds_made": ["Mo–Se from 3.78 to 2.70 Å", "Mo–Mo from 4.05 to 2.37 Å"], "largest_move_of_a_sheet_atom_A": 1.77, "cell_moment_muB": {"r²SCAN+rVV10": 0.0, "HSE06+rVV10": 0.0, "rev-vdW-DF2": 0.0, "RPBE": 0.0}, "highest_filled_and_lowest_empty_level_from_the_upper_vacuum_eV": {"r²SCAN+rVV10": [-5.28, -4.75], "HSE06+rVV10": [-5.57, -4.64]}}, "top_of_the_path": {"height_A": 1.42, "nearest_neighbours_A": {"Mo": [2.45, 2.53, 3.22, 3.27], "Se": [2.47, 2.5, 2.77]}, "guest_hirshfeld_moment_muB": 0.61, "guest_bader_charge_e": 0.56, "sheet_bonds_opened": ["Mo–Mo from 2.35 to 3.94 Å"], "sheet_bonds_made": ["Mo–Mo from 4.05 to 2.60 Å"], "largest_move_of_a_sheet_atom_A": 1.32, "cell_moment_muB": {"r²SCAN+rVV10": 0.0, "HSE06+rVV10": 0.0, "rev-vdW-DF2": 2.0, "RPBE": 2.0}, "highest_filled_and_lowest_empty_level_from_the_upper_vacuum_eV": {"r²SCAN+rVV10": [-4.93, -4.67], "HSE06+rVV10": [-5.21, -4.59]}, "energy_of_bending_the_sheet_alone_eV": 1.36}, "lower_minimum_with_an_atom_of_the_sheet_out_of_its_place": {"under_the_deepest_that_counts_eV": 0.23, "height_A": 0.09, "from_the_axis_A": 2.31, "nearest_neighbours_A": {"Mo": [2.49, 2.59, 2.91, 3.13], "Se": [2.5, 2.51, 2.73, 2.75]}, "sheet_bonds_opened": ["Mo–Mo from 2.52 to 3.28 Å", "Mo–Mo from 2.69 to 3.98 Å", "Mo–Mo from 2.35 to 5.04 Å", "Mo–Se from 2.56 to 4.11 Å", "Mo–Se from 2.52 to 4.03 Å"], "sheet_bonds_made": ["Mo–Mo from 3.89 to 2.57 Å", "Mo–Mo from 4.05 to 2.44 Å", "Mo–Se from 4.83 to 2.71 Å"]}, "path": {"about": "From above to below, in r²SCAN+rVV10, without the finer mesh. Energies count from the landing from above, and the images' include the smearing's entropy.", "steps": [{"minimum_eV": 0.0, "height_A": 1.53, "nearest_neighbours_A": {"Mo": [2.43, 2.49, 3.28], "Se": [2.49, 2.53, 2.7]}}, {"hop": "climbed", "top_eV": 0.82, "images_height_A": [1.53, 1.5, 1.42, 1.4, 1.32], "images_eV": [0.0, 0.74, 0.82, 0.34, 0.18], "images_cell_moment_muB": [0.0, 0.0, 0.0, 0.0, 0.0]}, {"minimum_eV": 0.18, "height_A": 1.32, "nearest_neighbours_A": {"Mo": [2.42, 2.44, 2.69, 3.19], "Se": [2.59, 2.6, 2.7]}}, {"hop": "climbed", "top_eV": 0.48, "images_height_A": [1.32, 1.38, 1.25, 0.8, 0.25, 0.09], "images_eV": [0.18, 0.16, 0.29, 0.48, 0.01, -0.4], "images_cell_moment_muB": [0.0, 0.0, 0.0, 0.0, 0.0, 0.0]}, {"minimum_eV": -0.4, "height_A": 0.09, "nearest_neighbours_A": {"Mo": [2.49, 2.59, 2.91, 3.13], "Se": [2.5, 2.51, 2.73, 2.75]}}, {"hop": "a copy of another by symmetry", "top_eV": 0.71, "images_height_A": [0.09, 0.67, 1.35, 1.69, 1.24, 1.46, 1.53], "images_eV": [-0.4, 0.19, 0.74, 0.62, 0.55, 0.56, 0.0], "images_cell_moment_muB": [0.0, 0.0, 0.0, 0.0, 0.0, 0.0, 0.0]}, {"minimum_eV": 0.0, "height_A": 1.53, "nearest_neighbours_A": {"Mo": [2.43, 2.49, 3.28], "Se": [2.49, 2.53, 2.7]}}, {"hop": "climbed", "top_eV": 0.82, "images_height_A": [1.53, 1.51, 1.42, 1.39, 1.42, 1.37], "images_eV": [0.0, 0.73, 0.82, 0.43, 0.18, 0.16], "images_cell_moment_muB": [0.0, 0.0, 0.0, 0.0, 0.0, 0.0]}, {"minimum_eV": 0.16, "height_A": 1.37, "nearest_neighbours_A": {"Mo": [2.38, 2.56, 2.63, 3.24], "Se": [2.5, 2.52, 2.71]}}, {"hop": "climbed", "top_eV": 0.53, "images_height_A": [1.37, 1.21, 0.52, 0.05, -0.0, 0.0], "images_eV": [0.16, 0.2, 0.2, 0.01, 0.53, 0.24], "images_cell_moment_muB": [0.0, 0.0, 0.0, 0.0, 0.0, 0.0], "its_dips_relaxed": [{"minimum_eV": -0.01, "height_A": 0.0, "nearest_neighbours_A": {"Mo": [2.5, 2.57, 2.67, 2.74], "Se": [2.64, 2.64, 2.68, 2.69, 2.83, 2.84]}}]}, {"minimum_eV": 0.24, "height_A": 0.0, "nearest_neighbours_A": {"Mo": [2.33, 2.52, 2.99, 2.99], "Se": [2.61, 2.61, 2.65, 2.65]}}, {"hop": "a copy of another by symmetry", "top_eV": 0.53, "images_height_A": [-0.0, 0.0, -0.05, -0.52, -1.21, -1.37], "images_eV": [0.24, 0.53, 0.01, 0.2, 0.2, 0.16], "images_cell_moment_muB": [0.0, 0.0, 0.0, 0.0, 0.0, 0.0], "its_dips_relaxed": [{"minimum_eV": -0.01, "height_A": -0.0, "nearest_neighbours_A": {"Mo": [2.5, 2.57, 2.67, 2.74], "Se": [2.64, 2.64, 2.68, 2.69, 2.83, 2.84]}}]}, {"minimum_eV": 0.16, "height_A": -1.37, "nearest_neighbours_A": {"Mo": [2.38, 2.56, 2.63, 3.24], "Se": [2.5, 2.52, 2.71]}}, {"hop": "a copy of another by symmetry", "top_eV": 0.82, "images_height_A": [-1.37, -1.42, -1.39, -1.42, -1.51, -1.53], "images_eV": [0.16, 0.18, 0.43, 0.82, 0.73, 0.0], "images_cell_moment_muB": [0.0, 0.0, 0.0, 0.0, 0.0, 0.0]}, {"minimum_eV": 0.0, "height_A": -1.53, "nearest_neighbours_A": {"Mo": [2.43, 2.49, 3.28], "Se": [2.49, 2.53, 2.7]}}, {"hop": "climbed", "top_eV": 0.71, "images_height_A": [-1.53, -1.46, -1.24, -1.69, -1.35, -0.67, -0.09], "images_eV": [0.0, 0.56, 0.55, 0.62, 0.74, 0.19, -0.4], "images_cell_moment_muB": [0.0, 0.0, 0.0, 0.0, 0.0, 0.0, 0.0]}, {"minimum_eV": -0.4, "height_A": -0.09, "nearest_neighbours_A": {"Mo": [2.49, 2.59, 2.91, 3.13], "Se": [2.5, 2.51, 2.73, 2.75]}}, {"hop": "a copy of another by symmetry", "top_eV": 0.48, "images_height_A": [-0.09, -0.25, -0.8, -1.25, -1.38, -1.32], "images_eV": [-0.4, 0.01, 0.48, 0.29, 0.16, 0.18], "images_cell_moment_muB": [0.0, 0.0, 0.0, 0.0, 0.0, 0.0]}, {"minimum_eV": 0.18, "height_A": -1.32, "nearest_neighbours_A": {"Mo": [2.42, 2.44, 2.69, 3.19], "Se": [2.59, 2.6, 2.7]}}, {"hop": "a copy of another by symmetry", "top_eV": 0.82, "images_height_A": [-1.32, -1.4, -1.42, -1.5, -1.53], "images_eV": [0.18, 0.34, 0.82, 0.74, 0.0], "images_cell_moment_muB": [0.0, 0.0, 0.0, 0.0, 0.0]}, {"minimum_eV": 0.0, "height_A": -1.53, "nearest_neighbours_A": {"Mo": [2.43, 2.49, 3.28], "Se": [2.49, 2.53, 2.7]}}], "crosses_this_far_from_the_axis_A": 3.0, "higher_paths_tops_eV": [0.93, 1.12]}, "structures": {"about": "Cartesian positions in Å, from r²SCAN+rVV10, of the guest and of 24 of the sheet's atoms about its way.", "cell": [[14.866, 8.583, 0.0], [-14.866, 8.583, 0.0], [0.0, 0.0, 17.0]], "empty": ["Mo 2.14 -0.85 0.00", "Se 3.93 -1.35 1.68", "Se 3.93 -1.35 -1.68", "Se -3.90 1.49 1.64", "Se -3.90 1.49 -1.64", "Mo -0.38 -0.86 0.00", "Mo -2.23 2.57 0.00", "Se -2.41 4.35 1.70", "Se -2.41 4.35 -1.70", "Mo 0.11 2.32 0.00", "Se 0.83 0.56 1.72", "Se 0.83 0.56 -1.72", "Mo -0.78 5.26 0.00", "Se 0.81 4.11 1.64", "Se 0.81 4.11 -1.64", "Mo 4.16 2.47 0.00", "Mo 2.55 5.16 0.00", "Mo -2.32 -3.28 0.00", "Se -0.70 -4.23 1.68", "Se -0.70 -4.23 -1.68", "Mo 0.88 -3.24 0.00", "Mo -3.90 -0.42 0.00", "Se -2.21 -1.35 1.67", "Se -2.21 -1.35 -1.67"], "landing_from_above": ["W -0.62 2.29 1.55", "Mo 2.73 0.17 0.00", "Se 4.03 -1.24 1.65", "Se 4.04 -1.22 -1.67", "Se -4.05 1.46 1.67", "Se -4.02 1.42 -1.74", "Mo -0.30 -1.08 0.01", "Mo -2.55 2.53 0.00", "Se -2.40 4.30 1.82", "Se -2.43 4.34 -1.69", "Mo 1.18 2.26 -0.08", "Se 0.89 0.29 1.86", "Se 0.91 0.39 -1.77", "Mo -0.81 5.21 0.04", "Se 0.87 4.28 1.78", "Se 0.84 4.14 -1.69", "Mo 4.14 2.30 0.00", "Mo 2.52 5.11 -0.02", "Mo -2.42 -3.32 0.00", "Se -0.82 -4.28 1.69", "Se -0.83 -4.27 -1.71", "Mo 0.63 -3.22 -0.01", "Mo -3.99 -0.40 0.00", "Se -2.23 -1.37 1.64", "Se -2.21 -1.35 -1.63"], "deepest_minimum": ["W -0.99 0.34 0.06", "Mo 2.01 -0.88 0.09", "Se 3.92 -1.33 1.65", "Se 3.86 -1.35 -1.66", "Se -4.12 1.50 1.67", "Se -4.11 1.47 -1.73", "Mo 0.19 -1.72 1.44", "Mo -2.50 2.26 -0.03", "Se -2.38 4.21 1.62", "Se -2.39 4.21 -1.68", "Mo 1.59 2.40 0.01", "Se 0.84 0.77 1.87", "Se 0.80 0.67 -1.68", "Mo -0.75 5.16 -0.02", "Se 0.96 4.21 1.64", "Se 0.96 4.16 -1.67", "Mo 3.95 2.60 -0.03", "Mo 2.55 5.29 -0.03", "Mo -2.33 -3.24 0.06", "Se -0.75 -4.23 1.75", "Se -0.77 -4.22 -1.68", "Mo 0.95 -3.44 -0.04", "Mo -4.05 -0.37 -0.02", "Se -2.35 -1.21 1.72", "Se -2.19 -1.21 -1.57"], "top_of_the_path": ["W -0.46 2.26 1.43", "Mo 2.12 -0.87 0.02", "Se 3.99 -1.38 1.66", "Se 3.96 -1.35 -1.66", "Se -4.07 1.46 1.63", "Se -4.06 1.42 -1.76", "Mo -0.46 -0.64 0.02", "Mo -2.51 2.46 -0.04", "Se -2.37 4.24 1.78", "Se -2.41 4.31 -1.68", "Mo 1.42 2.32 -0.13", "Se 1.05 0.39 1.96", "Se 0.97 0.54 -1.80", "Mo -0.79 5.20 0.04", "Se 0.92 4.31 1.78", "Se 0.88 4.18 -1.69", "Mo 4.01 2.53 0.02", "Mo 2.53 5.22 -0.03", "Mo -2.35 -3.24 0.01", "Se -0.71 -4.18 1.66", "Se -0.72 -4.18 -1.65", "Mo 0.92 -3.17 0.02", "Mo -3.98 -0.41 -0.03", "Se -2.26 -1.31 1.67", "Se -2.21 -1.31 -1.65"]}, "run_times": ["relaxation with r²SCAN+rVV10 in our DFT code (3 atoms): 7 s on 8 vCPUs (AMD EPYC).", "starting structures, relaxed by the learned potential PET-MAD-S 1.6 (77 atoms): 75 s on 4 vCPUs (AMD EPYC).", "r²SCAN+rVV10 relaxations in our DFT code, with searches for lower electronic states, 41 runs (77 to 78 atoms): 185 to 2,926 s each on 16 vCPUs (AMD EPYC, Intel Xeon).", "a search for resting places and paths, by the learned potential PET-MAD-S 1.6 (78 atoms): 2,036 s on 8 vCPUs (AMD EPYC).", "r²SCAN+rVV10 climbing elastic band in our DFT code, with a search for lower electronic states at its top, 17 runs (78 atoms): 968 to 5,349 s each on 16 vCPUs (AMD EPYC, Intel Xeon).", "single points in our DFT code, with searches for lower electronic states, by r²SCAN+rVV10, rev-vdW-DF2, RPBE, 5 runs (1 to 78 atoms): 36 to 2,262 s each on 16 vCPUs (AMD EPYC).", "HSE06+rVV10 single point in our DFT code, started from r²SCAN+rVV10's, with searches for lower electronic states, 5 runs (1 to 78 atoms): 16 to 148 s each on one H200.", "single points in our DFT code, with searches for lower electronic states, by r²SCAN+rVV10 (77 atoms): 554 s on 16 vCPUs (AMD EPYC).", "r²SCAN+rVV10 relaxation of the solid metal in our DFT code (1 atoms): 9 s on 8 vCPUs (AMD EPYC)."]}